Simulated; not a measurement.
{"formula": "PtSnO4", "space_group": "C2/m", "property": "orbital make-up of the electronic states", "method": {"name": "r²SCAN+rVV10, with Löwdin's projections of the states", "program": "our DFT code", "known_error": "In our tests on 61 crystals, our DFT code and VASP agreed within 0.05 eV on a centre and 1 point on a share nine times in ten, but another choice of orbitals often changes a share by 10 to 60% of itself, and typically moves a centre by 0.1 eV, or by 0.3 for an early metal's d and 0.7 for a metal's p."}, "notes": ["Our DFT code projects the states on free atoms' orbitals, made orthogonal by Löwdin's method, and our own script averages over energy, so counts and shares are approximate.", "A shell's centre is the mean energy of the middle 80% of its filled states, over all its element's atoms, and its marks are the means around their 10% and 90% points. Its count includes its share of the bonds, so a formally empty shell has one too.", "What a shell has below the lowest energy that is counted, as in the 2s bands of N, O and F, is left out, so its count can be short.", "Energies are from the valence-band top, and states are counted down to −12 eV, or −17 for Sn 5s. A shell may have gaps between its marks, so its centre is a mean and needn't be a level. Weight in a distant band can pull a mark far out, and the centre too.", "The shares of the highest filled and the lowest empty state are means over any states that are degenerate with them. Those within 0.3 eV can differ, since a flatter band nearby can outweigh that state.", "The rest of the states lies in shells that aren't named, such as most elements' outer s, or in no orbital, as between the atoms. Most metals' empty p shells aren't projected on, so their neighbours' counts and shares take in part of that weight.", "These states are calculated without spin–orbit coupling, which would split Pt 5d and Sn 5p.", "The remaining notes are on the crystal's structure and ground state.", "In our tests on compounds of Rh, Ir, Pd, Pt or Au with oxygen or a halogen, the gap in r²SCAN+rVV10 was typically 30 to 50% narrower than HSE06's, which may itself be too wide."], "structure": {"cell": {"a": 8.518, "b": 3.174, "c": 5.467, "beta": 102.75}, "sites": [["Pt", "2a", 0, 0, 0], ["Sn", "2d", 0, 0.5, 0.5], ["O", "4i", 0.1171, 0, 0.3643], ["O", "4i", 0.3873, 0, 0.1172]], "relaxed_in": "r²SCAN+rVV10", "starting_structure": "a calculated one from the Alexandria database"}, "values": {"filled_shells": {"Pt 5d": {"electrons_per_atom": 7.6, "centre_eV": -3.36, "lower_mark_eV": -6.7, "upper_mark_eV": -0.5}, "Sn 5s": {"electrons_per_atom": 0.7, "centre_eV": -6.54, "lower_mark_eV": -8.0, "upper_mark_eV": -2.0}, "Sn 5p": {"electrons_per_atom": 0.8, "centre_eV": -4.62, "lower_mark_eV": -6.7, "upper_mark_eV": -1.5}, "O 2p": {"electrons_per_atom": 4.9, "centre_eV": -3.51, "lower_mark_eV": -6.6, "upper_mark_eV": -0.9}}, "shares_within_0.3_eV_of_the_valence_band_top_percent": {"O 2p": 48, "Pt 5d": 47, "Sn 5p": 1, "Sn 5s": 1, "the rest": 4}, "shares_within_0.3_eV_of_the_conduction_band_bottom_percent": {"Pt 5d": 48, "O 2p": 38, "Sn 5p": 4, "the rest": 10}, "shares_of_the_highest_filled_state_percent": {"Pt 5d": 53, "O 2p": 41, "Sn 5p": 2, "the rest": 4}, "shares_of_the_lowest_empty_state_percent": {"Pt 5d": 50, "O 2p": 37, "Sn 5p": 3, "Sn 5s": 1, "the rest": 10}}, "ground_state": {"method": "r²SCAN+rVV10", "program": "our DFT code", "energy_above_hull_meV_per_atom": 132, "magnetic_order": "none"}, "notes_on_the_results": {"notes": ["The remaining notes are on the crystal's structure and ground state.", "Another structure of this formula, one from OQMD in space group Cmmm, lies 102 meV per atom below the crystal."]}, "run_times": {"this_property": ["Our DFT code, r²SCAN+rVV10 single point with density of states (6 atoms, 405 k-points, 3,971-point k-mesh for the density of states): 18 s on 16 vCPUs (Intel Xeon)."]}}